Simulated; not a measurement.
{"formula": "YCl3", "space_group": "C2/m", "property": "relaxed structure and ground state", "method": {"name": "r²SCAN+D3", "program": "dft", "in_general": "The crystal is relaxed with density functional theory in a plane-wave PAW code, using r²SCAN+D3, with spin. That is r²SCAN, a meta-GGA functional, with the D3(BJ) correction for dispersion forces. DFT starts from a learned potential's guess (PET-MAD or PET-OMat) where that lies near the starting structure, and from the starting structure too where the guess goes far. A few collinear magnetic orders are tried wherever a moment survives, and the relaxation keeps the starting symmetry unless such an order lowers it. All this is at 0 K, for perfectly ordered crystals, without zero-point energy, spin–orbit coupling or a Hubbard U. D3 adds an attraction between pairs of atoms, whose strength goes by their elements and their numbers of neighbours. It is used with Becke–Johnson damping and without its three-body term. D4 has one, but its pair terms differ too, since they depend on charges and have other fitted numbers. In the binding between layers, chains or molecules, that difference outweighed the triples in about half of 38 crystals that we compared. For some elements the pairs' strength can change abruptly with the number of neighbours, which put steps of up to 75 meV per atom in the energies of their measured crystals as we scaled the cells. Such steps turned up with Cr, Mn, Fe, Co, Ni, Ge, Mo, Tc, Ru, Pd, In, Sn, W, Re, Tl and Pb, though seldom with some of them."}, "values": {"volume_Å3_per_atom": 30.29, "density_g_per_cm3": 2.68, "formation_energy_eV_per_atom": -2.676, "band_gap_eV": 5.09, "least_direct_gap_eV": 5.19, "magnetic_order": "none"}, "structure": {"cell": {"a": 6.87, "b": 11.852, "c": 6.371, "beta": 110.88}, "sites": [["Y", "4g", 0, 0.1663, 0], ["Cl", "4i", 0.2178, 0, 0.2512], ["Cl", "8j", 0.2405, 0.1788, 0.7564]], "relaxed_in": "r²SCAN+D3", "starting_structure": "a measured one from the Crystallography Open Database", "before_relaxation": {"space_group": "C2/m", "cell": {"a": 6.92, "b": 11.94, "c": 6.44, "beta": 111}, "sites": [["Y", "4g", 0, 0.166, 0], ["Cl", "4i", 0.211, 0, 0.247], ["Cl", "8j", 0.229, 0.179, 0.76]]}}, "measured": ["Measured at an unlisted temperature: a = 6.920 Å, b = 11.940 Å, c = 6.440 Å and β = 111.00° (Templeton and Carter, Journal of Physical Chemistry 58, 940, 1954; COD 1528118). The relaxed volume is 2.4% smaller. In the measured cell, the relaxed fractional coordinates put every atom within 0.10 Å of its measured place."], "notes_on_the_results": {"notes": ["Relaxed YCl₃: space group C2/m, 8 atoms in the primitive cell, 30.29 Å³ per atom, 2.68 g/cm³", "Neighbours: Y has 6 Cl at 2.64 Å [YCl₆ octahedron, angles 83 to 93°]. Cl1 has 2 Y at 2.64 Å (97° apart). Cl2 has 2 Y at 2.64 Å (97° apart). The shortest Y–Y distance is 3.94 Å.", "The strongest bonds, judged by their lengths, form layers, and the shortest contact between those is Cl–Cl at 3.72 Å.", "Formation energy: −2.676 eV per atom, from hcp Y (space group P6_3/mmc, ferromagnetic in r²SCAN+D3, unlike the real metal; the moments lower it by about 40 meV per atom) and Cl₂ molecules.", "Magnetism: no moments survive from a start with parallel spins.", "Band gap (r²SCAN+D3): 5.09 eV, indirect, from Γ to the zone-boundary point k = (0, 1, 0). The least direct gap is 5.19 eV, at the zone-boundary point k = (0, 1, 0). Here k is in the reciprocal axes of the conventional cell."]}, "run_times": {"this_calculation": ["r²SCAN+D3 single point (8 atoms, 36 k-points, spin-polarised): 12 s on 4 vCPUs (AMD EPYC).", "r²SCAN+D3 relaxation (8 atoms, 36 k-points, 7 steps): 13 s on 4 vCPUs (AMD EPYC).", "r²SCAN+D3 relaxation (8 atoms, 180 k-points, 2 steps): 5 s on 16 vCPUs (AMD EPYC).", "r²SCAN+D3 single point with band energies, 2 runs (8 atoms, 36 k-points): 6 s (bands at 10 k-points) and 17 s (bands at 97 k-points) on 4 vCPUs (AMD EPYC).", "s-dftd3, D3 dispersion energies at several volumes (8 atoms): 1 s on 4 vCPUs (AMD EPYC).", "Together these used 4.6 vCPU-minutes."]}}